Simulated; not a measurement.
{"formula": "InAs", "space_group": "F-43m", "property": "a dopant's or impurity's charge states, levels and formation energy", "of": {"defect": "interstitial Cr"}, "series": ["Guests between the atoms in InAs (F-43m)", "Cr between the atoms in different crystals"], "results": {"r²SCAN+rVV10": {"method": {"name": "r²SCAN+rVV10 supercell at one k-point, searched from several starting structures in PBEsol, corrected for its size, and set against HSE06's band edges, with the energies of the states that are stable or nearly so from a larger supercell of 128 atoms at four k-points", "program": "VASP 6.6.1 for the supercells and the alignment of the band edges, and our DFT code for the host's permittivities, gap in HSE06 and competing phases, with our own scripts for the search, the relaxations and the size correction", "known_error": "As it's run here, against 10 measured levels of interstitials (all in Si or Ge), this method was 0.08 eV off on average, or 7% of the gap (18% at worst), where guessing mid-gap is 27% off. Any that it didn't find in the gap (2) count as at its edge. That passed our mark. For impurities of all sorts it missed our pass mark in Ge, since it lacked over a fifth of the levels and it often mistook the change from one guest to another: 29 levels were 24% of the gap off on average, and mostly too high. The tests of the method as it's run here weren't blind: the calculation, and our rules for which values count, were refined after results on those cases had been seen, though nothing was fitted to them. Formation energies were checked only for 8 interstitial 3d metals in Si, and were 0.43 eV (16%) from measured ones on average, and mostly too low.", "formation_energies": "They are VASP's, all shifted by under 0.01 eV, which is our DFT code's difference from it on single points at a charge of +1, each with its own elements. That is because VASP's PAW files here are lighter."}, "values": {"host_band_gap_in_HSE06_eV": 0.43, "stable_charges": [2, 1, 0], "further_charges_may_be_stable": true, "transition_levels": [{"charges": "+2/+1", "above_valence_band_eV": 0.06, "below_conduction_band_eV": 0.37}, {"charges": "+1/0", "above_valence_band_eV": null, "below_conduction_band_eV": null}], "formation_energy_with_fermi_level_at_valence_band_top_eV": {"+2": 0.77, "+1": 0.83, "0": null}, "formation_energy_with_fermi_level_in_mid_gap_eV": 1.05, "growth_for_these_energies": {"favours_the_defect": "most", "chemical_potentials_from_elements_at_0_K_eV": {"Cr": -0.11}, "in_equilibrium_with": ["elemental In", "solid CrAs (structure from our own calculations)"]}, "unpaired_electrons": {"+2": 4, "+1": 5}}, "bader_charges": {"method": "Bader's partition of r²SCAN+rVV10's density in our DFT code, on VASP's structures and spins, in units of e. They are usually much smaller than formal charges.", "by_the_cell's_charge": {"+2": {"guest": 0.85, "nearest_neighbours": [{"element": "In", "count": 5, "mean_charge": 0.83, "in_the_perfect_crystal": 0.84}, {"element": "As", "count": 4, "mean_charge": -0.92, "in_the_perfect_crystal": -0.84}]}, "+1": {"guest": 0.72, "nearest_neighbours": [{"element": "In", "count": 6, "mean_charge": 0.82, "in_the_perfect_crystal": 0.84}, {"element": "As", "count": 4, "mean_charge": -0.94, "in_the_perfect_crystal": -0.84}]}}}, "second_code": {"method": "Our DFT code repeated the stable states in r²SCAN+rVV10 as single points on VASP's structures and spins, with its own PAW files and its own energies of the elements. It then searched each for a lower electronic state, with the spin free and the atoms held. The structures, the band edges, any change in a larger supercell and any hydrogen-like estimate are taken from the first calculation, so those aren't checked.", "levels_above_valence_band": {"(+2/+1)": {"VASP_eV": 0.06, "dft_eV": 0.08, "difference_as_percent_of_the_gap": 4.0}}, "formation_energy_from_the_elements_in_mid_gap": {"VASP_eV": 0.93, "dft_eV": 0.93, "difference_as_percent": 0.4}, "search_by_charge": {"+2": "It found no state more than 0.05 eV lower.", "+1": "It found no state more than 0.05 eV lower."}}}, "HSE06": {"method": {"name": "HSE06 supercell at one k-point, with the atoms relaxed from where r²SCAN+rVV10 left them after a search in PBEsol, and corrected for its size, with r²SCAN+rVV10's changes of energy in a larger supercell of 128 atoms at four k-points", "program": "Our DFT code, after the semilocal runs in VASP 6.6.1, with our own scripts for the search, the relaxations and the size correction", "known_error": "As it's run here, against 9 measured levels of interstitials (all in Si or Ge), this method was 0.13 eV off on average, or 12% of the gap (28% at worst), where guessing mid-gap is 26% off. Any that it didn't find in the gap (2) count as at its edge. That missed our pass mark, since it lacked over a fifth of the levels. It gave no value for 1 more. For impurities of all sorts it missed our pass mark in Ge, since it lacked over a fifth of the levels and it often mistook the change from one guest to another: 30 levels were 24% of the gap off on average, and mostly too high. The tests of the method as it's run here weren't blind: the calculation, and our rules for which values count, were refined after results on those cases had been seen, though nothing was fitted to them."}, "values": {"host_band_gap_eV": 0.43, "stable_charges": [1, 0], "further_charges_may_be_stable": true, "transition_levels": [{"charges": "+1/0", "above_valence_band_eV": null, "below_conduction_band_eV": null}]}}, "DD-RSH-CAM": {"method": {"name": "DD-RSH-CAM supercell at one k-point, with the atoms relaxed from where r²SCAN+rVV10 left them after a search in PBEsol, and corrected for its size, with r²SCAN+rVV10's changes of energy in a larger supercell of 128 atoms at four k-points", "program": "Our DFT code, after the semilocal runs in VASP 6.6.1, with our own scripts for the search, the relaxations and the size correction", "known_error": "As it's run here, against 9 measured levels of interstitials (all in Si or Ge), this method was 0.23 eV off on average, or 20% of the gap (54% at worst), and mostly too high, where guessing mid-gap is 26% off. Any that it didn't find in the gap (2) count as at its edge. That missed our pass mark, since it lacked over a fifth of the levels. It gave no value for 1 more. For impurities of all sorts it missed our pass mark in Ge, since it lacked over a fifth of the levels and it often mistook the change from one guest to another: 30 levels were 23% of the gap off on average, and mostly too high. The tests of the method as it's run here weren't blind: the calculation, and our rules for which values count, were refined after results on those cases had been seen, though nothing was fitted to them."}, "values": {"host_band_gap_eV": 0.53, "stable_charges": [2, 1, 0], "further_charges_may_be_stable": true, "transition_levels": [{"charges": "+2/+1", "above_valence_band_eV": 0.05, "below_conduction_band_eV": 0.49}, {"charges": "+1/0", "above_valence_band_eV": null, "below_conduction_band_eV": null}]}}}, "formation_energy_from_the_elements_in_mid_gap": {"about": "The guest comes from its element at 0 K, and any atom that it replaces returns to its own, so no compound limits their chemical potentials. The Fermi level is in the middle of HSE06's gap, and each method has its own lowest charge there. The elements have r²SCAN's structures and magnetic orders in each method, but for weak moments and moves worth under 0.05 eV, and any change that r²SCAN found in a larger supercell is added in each. Unless it's noted otherwise, the r²SCAN and rev-vdW-DF2 values are VASP's, shifted by our DFT code's difference from it on single points in r²SCAN. The HSE06 value comes from the same code and supercells as its levels, with no dispersion forces. The rev-vdW-DF2 value comes from single points in VASP on r²SCAN's structures and spins, at each charge within 0.5 eV of the lowest in r²SCAN. HSE06's and rev-vdW-DF2's formation energies haven't been checked against measurements.", "r²SCAN+rVV10": {"program": "VASP, shifted towards our DFT code", "charge": 1, "energy_eV": 0.93}, "HSE06": {"no_value": "It isn't settled in this method."}, "rev-vdW-DF2": {"program": "VASP, shifted towards our DFT code", "charge": 1, "energy_eV": 1.48}, "agreement": {"on_the_sign": "they agree", "spread_eV": 0.55, "spread_as_percent_of_the_mean_size": 46}}, "explaining_quantities": {"about": "These are for the first supercell, and the charges that came out stable, except those whose energy is only an estimate. Each functional relaxes from the last one's structure, and stops once it's predicted to gain under 8 meV more (16 in r²SCAN, after its first step), so distances may be a few hundredths of an Å off its own minimum, or still the last one's. One k-point can split bonds that should be equal, by as much as 6% for a soft centre in a narrow gap, and so a splitting of that size doesn't show a real distortion. A guest's move off its site may be false too. Orbitals are Kohn–Sham ones at the supercell's one k-point, which misses the band edges, and count from that functional's own valence-band top with no correction for the cell's charge, so they aren't transition levels. The nearest atoms needn't all be bonded.", "host_band_edges_on_r²SCAN+rVV10's_structure_with_the_mean_potentials_aligned": {"r²SCAN+rVV10": {"valence_band_top_eV": 0.0, "conduction_band_bottom_eV": 0.13}, "HSE06": {"valence_band_top_eV": -0.16, "conduction_band_bottom_eV": 0.26}}, "host_static_permittivity_in_HSE06_principal_values": [14.7, 14.7, 14.7], "r²SCAN+rVV10": {"moments_and_shares": "within VASP's atomic spheres", "by_charge": {"+2": {"no_atom_moved_in_this_functional": true, "nearest_atoms_Å": {"As": [2.58, 2.58, 2.63, 2.64], "In": [3.09, 3.12, 3.12, 3.13, 3.14]}, "largest_move_of_a_host_atom_Å": 0.15, "the_cell's_moment_μB": 4, "moment_on_the_guest_μB": 3.46, "highest_filled_orbital": {"eV": -0.12, "percent_on_the_guest": 49}, "lowest_empty_orbital": {"eV": 0.28, "percent_on_the_guest": 44}}, "+1": {"no_atom_moved_in_this_functional": true, "nearest_atoms_Å": {"As": [2.63, 2.64, 2.66, 2.66], "In": [3.06, 3.1, 3.1, 3.11, 3.11, 3.18]}, "largest_move_of_a_host_atom_Å": 0.09, "the_cell's_moment_μB": 5, "moment_on_the_guest_μB": 3.68, "highest_filled_orbital": {"eV": 0.32, "percent_on_the_guest": 52}, "lowest_empty_orbital": {"eV": 1.46, "percent_on_the_guest": 2}}}}, "HSE06": {"moments_and_shares": "Hirshfeld's and Voronoi's, in our DFT code", "by_charge": {"+1": {"is_settled": false, "nearest_atoms_Å": {"As": [2.65, 2.65, 2.68, 2.68], "In": [3.08, 3.1, 3.1, 3.11, 3.11, 3.17]}, "largest_move_of_a_host_atom_Å": 0.09, "the_cell's_moment_μB": 5, "moment_on_the_guest_μB": 4.17, "highest_filled_orbital": {"eV": 0.11, "percent_on_the_guest": 25}, "lowest_empty_orbital": {"eV": 1.86, "percent_on_the_guest": 4}}}}, "DD-RSH-CAM": {"moments_and_shares": "Hirshfeld's and Voronoi's, in our DFT code", "by_charge": {"+2": {"nearest_atoms_Å": {"As": [2.58, 2.59, 2.66, 2.68], "In": [3.13, 3.15, 3.15, 3.16, 3.17]}, "largest_move_of_a_host_atom_Å": 0.17, "the_cell's_moment_μB": 4, "moment_on_the_guest_μB": 3.77, "highest_filled_orbital": {"eV": -0.25, "percent_on_the_guest": 1}, "lowest_empty_orbital": {"eV": 1.22, "percent_on_the_guest": 51}}, "+1": {"nearest_atoms_Å": {"As": [2.66, 2.66, 2.68, 2.68], "In": [3.08, 3.11, 3.11, 3.11, 3.11, 3.17]}, "largest_move_of_a_host_atom_Å": 0.09, "the_cell's_moment_μB": 5, "moment_on_the_guest_μB": 4.29, "highest_filled_orbital": {"eV": 0.0, "percent_on_the_guest": 14}, "lowest_empty_orbital": {"eV": 1.95, "percent_on_the_guest": 5}}}}}, "structure": {"host": {"relaxed_in": "r²SCAN+rVV10", "relaxed_by": "our DFT code", "cell": {"a": 6.082}, "sites": [["In", "4a", 0, 0, 0], ["As", "4c", 0.25, 0.25, 0.25]], "starting_structure": "a measured one from the Crystallography Open Database"}, "defect_in_r²SCAN+rVV10": {"supercell_vectors_Å": [[9.123, 0.0, -9.123], [0.0, 9.123, -9.123], [9.123, 9.123, 0.0]], "the_16_nearest_atoms_from_the_guest_by_charge_Å": {"+2": [["As", -1.53, 1.43, 1.51], ["As", 1.51, 1.42, -1.53], ["As", 1.47, -1.62, 1.46], ["As", -1.47, -1.61, -1.48], ["In", 0.0, 3.09, -0.01], ["In", -0.01, -0.08, 3.12], ["In", 3.12, -0.08, -0.02], ["In", -3.13, -0.08, 0.0], ["In", 0.01, -0.08, -3.14], ["In", 0.0, -3.28, -0.01], ["As", 1.54, 4.48, 1.54], ["As", -1.55, 4.48, -1.56], ["As", 4.56, 1.43, 1.53], ["As", 1.54, 1.43, 4.56], ["As", -4.58, 1.43, -1.56], ["As", -1.55, 1.43, -4.58]], "+1": [["As", -1.54, 1.49, 1.53], ["As", 1.54, 1.49, -1.54], ["As", -1.51, -1.58, -1.51], ["As", 1.52, -1.59, 1.51], ["In", 0.0, 3.06, 0.0], ["In", -0.01, -0.06, 3.1], ["In", -3.1, -0.05, 0.01], ["In", 0.02, -0.06, -3.1], ["In", 3.11, -0.06, -0.01], ["In", 0.01, -3.18, 0.0], ["As", 1.54, 4.51, 1.54], ["As", -1.54, 4.51, -1.54], ["As", 1.53, 1.46, 4.57], ["As", 4.57, 1.46, 1.53], ["As", -4.57, 1.46, -1.54], ["As", -1.53, 1.46, -4.57]]}}}, "notes": {"on all the methods": ["Charges from +4 to 0 were calculated, in a supercell of 54 atoms whose images lie 12.9 Å apart. There, at one mean-value k-point, away from Γ, VASP relaxed 57 defect structures with PBEsol, and then, with r²SCAN+rVV10, the best at each charge that the defect held. A relaxation stops, often at its first step in the second functional, once it is predicted to gain under 4 meV more in the first or 8 meV in the second (16 after its first step), and that gain is counted. One that runs out of steps may have up to 50 meV left. The size correction (after Kumagai and Oba) uses a static permittivity of 14.7, from our DFT code's perturbation theory with HSE06. Of the structures in PBEsol, 24 began from random places, at charges of +2 and +1. Where PBEsol left other forms near the best there, the lowest few were relaxed in r²SCAN+rVV10 too. Last, two in PBEsol began from the best structure of a nearby charge. That stage found no clearly lower state that is counted. Since the first supercell's size can decide between close structures, one more of them, at a charge of +2, was relaxed in r²SCAN+rVV10 in a larger one too. No clearly lower state came of that.", "Only its likeliest places and some random ones were calculated, so a lower one may have been missed.", "A guest that takes a host atom's site, and leaves that atom between the others, can count as this defect too, but the search often misses such forms. The values aren't compared with those of the two as separate defects, which may cost less.", "Only the nearest neighbours are listed, so longer bonds may be left out.", "Every value leaves out spin–orbit coupling, which in r²SCAN+rVV10 narrows the host's gap by 0.11 eV (80%).", "The host was relaxed with its symmetry kept. On a coarser k-mesh that both codes took, VASP's gap with the supercell's PAW files differs from our DFT code's in HSE06 by −0.006 eV (−1.5%), and in DD-RSH-CAM by −0.042 eV (−7.8%). The conduction-band bottom is set by our DFT code's gap, so depths below it from VASP's cells would change by as much against VASP's own.", "DD-RSH-CAM's share of exact exchange comes from the electronic permittivity in HSE06, since r²SCAN nearly closes the gap, and wasn't made self-consistent. Fitted to the screening in the random-phase approximation on r²SCAN's bands, its inverse range is 1.17 Å⁻¹.", "Spin–orbit coupling closes the host's gap in r²SCAN, or nearly does, and may invert its bands, so that gap's change may understate how far the edges move.", "The search can still miss a lower structure. In 91 settled defects of a random sample, twelve further random starting structures at each charge that they held lowered the least energy at some Fermi level by over 0.1 eV in 11, in r²SCAN's first supercell. The median of those falls was 0.4 eV (17% of the gap), and the largest 1.9 eV. Counting unstable charges too, 27 of 424 states fell by over 0.1 eV. This record's values include no such further random structures.", "To scale any error here, 0.1 eV is 23% of this crystal's gap in HSE06. The tests and other runs of ours that the methods' notes cite mostly used earlier builds of the programs."], "on r²SCAN+rVV10": ["Aligned by the mean electrostatic potential, HSE06's valence-band top lies 0.16 eV below r²SCAN+rVV10's, and its conduction-band bottom 0.14 eV above r²SCAN+rVV10's, whose gap is 0.13 eV with the supercell's settings. Unless it is said below, a deep level stays put while those edges move, so its depth changes by that edge's shift.", "With r²SCAN+rVV10, VASP also relaxed the states that are stable or nearly so in a larger supercell, of 128 atoms whose images lie 17.2 Å apart, and corrected them likewise. That changed their energies by +0.11 eV at +2 and −0.01 eV at +1. In that cell they and the perfect crystal were last relaxed with four k-points in place of one, which by itself changed their energies by up to 0.06 eV. The results include those changes, while the structures are the first cell's. Any other charge takes the change of the nearest one that was repeated. Counting from the valence-band top, the first cell alone gave (+2/+1) at 0.17 eV; (+1/0) not settled. A still larger cell might move (+2/+1) by up to as much again, either way.", "The level (+1/0) isn't given: a further electron may well be held like the one before it, but this method can't show how deeply. It isn't known whether the defect can turn negative.", "At a charge of +2, with four unpaired electrons and 93% of the atoms' spin on one Cr, it has 4 As at 2.58 to 2.64 Å and 5 In at 3.09 to 3.14 Å. At a charge of +1, with five unpaired electrons and 94% of the atoms' spin on one Cr, it has 4 As at 2.63 to 2.66 Å and 6 In at 3.06 to 3.18 Å.", "From its element at 0 K, whatever else that would form, it costs 0.11 eV less.", "Where Cr has a partly filled d or f shell, its levels are less sure, since r²SCAN misplaces such a shell. That near the valence-band top, and at so high a charge, (+2/+1) may not lie in the gap at all, given the error of the correction for the cell's size.", "These further numbers aren't settled. By r²SCAN+rVV10's own states, at +4, +3, +2, +1 and 0, (+1/0) lies 1.76 eV inside the conduction band. A carrier in a wide orbital is counted from its band edge there, and moves with it from r²SCAN to HSE06. The energy of so spread an electron depends on the cell. At its one k-point, the perfect crystal's lowest empty level lies 1.41 eV above the conduction-band bottom.", "These numbers aren't settled, and are only for information. With the Fermi level at the valence-band top, the formation energy came out at 1.26 eV or less at a charge of 0. A bound isn't a run's energy, but that of the next charge with a weakly bound carrier added.", "At a charge of +3, where it isn't stable, the last carriers may be the band's own, which only so small a cell holds near the defect. The level (+2/+1) lies inside r²SCAN's own valence band, and would leave the gap if it moved with that edge to HSE06's.", "The chemical potentials rest on energies at 0 K in r²SCAN+rVV10, by our DFT code, of the elements, the host and any competing phases, each relaxed within its symmetry and searched for lower magnetic states in small cells. Those phases were picked from lists of known and predicted crystals by earlier calculations and learned potentials' estimates, so one may have been missed. Unmeasured cells that seem to be only the host with a little of the guest weren't counted."], "on HSE06": ["Our DFT code then relaxed the perfect cell and four of the defect's structures in HSE06, on the same lattice but without dispersion forces. The perfect cell's atoms hardly moved. The valence-band top is the perfect cell's highest level, moved by HSE06's step from its k-point to the true top, and the gap of 0.4 eV is HSE06's by our DFT code.", "At each structure's end our DFT code searched for a lower electronic state, with the net spin free. The atoms were held in that search, so it can miss a state that is lower only once they have moved. For the states that count it found none more than 0.03 eV lower.", "With r²SCAN+rVV10, VASP also relaxed the states that are stable or nearly so in a larger supercell, of 128 atoms whose images lie 17.2 Å apart, and corrected them likewise. That changed their energies by +0.11 eV at +2 and −0.01 eV at +1. In that cell they and the perfect crystal were last relaxed with four k-points in place of one, which by itself changed their energies by up to 0.06 eV. HSE06 wasn't run in that cell, and its energies at those charges are given the same changes. A still larger cell might move a level by up to as much again, either way. Any other charge takes the change of the nearest one that was repeated.", "As the Fermi level rises through the gap, the defect's charge goes from +1 to 0. (+1/0) isn't settled: at a charge of 0, a further electron may well be held like the one before it, but this method can't show by how much. It isn't known whether the defect can turn negative.", "Counting from the valence-band top, the study from r²SCAN+rVV10's energies, in the same gap, has (+2/+1) at 0.06 eV; (+1/0) not settled.", "At a charge of +1, with five unpaired electrons and 83% of the atoms' spin on one Cr, it has 4 As at 2.65 to 2.68 Å and 6 In at 3.08 to 3.17 Å.", "In HSE06 some of the charge is in a band at a charge of 0, so that state is left out.", "The defect's own relaxation in HSE06 gained 0.00 eV at +3, 0.02 eV at +2 and 0.01 eV at +1.", "Where Cr has a partly filled d or f shell, its levels are less sure, since its starting structures and spins come from semilocal functionals, and a hybrid too can misplace such a shell.", "These further numbers aren't settled. A state at a charge of 0 isn't counted, since some of the charge is in a band. If it is counted, then by HSE06's own states, at +3, +2, +1 and 0, (+1/0) lies 1.74 eV inside the conduction band. The energy of so spread an electron depends on the cell. At its one k-point, the perfect crystal's lowest empty level lies 1.51 eV above the conduction-band bottom, and the electron gains up to 0.09 eV by exchange with itself."], "on DD-RSH-CAM": ["Our DFT code then relaxed the perfect cell and four of the defect's structures in DD-RSH-CAM, on the same lattice but without dispersion forces. The perfect cell's atoms hardly moved. The valence-band top is the perfect cell's highest level, moved by DD-RSH-CAM's step from its k-point to the true top, and the gap of 0.5 eV is DD-RSH-CAM's by our DFT code. DD-RSH-CAM's share of exact exchange falls from 100% at short range to 8% at long range, which is the inverse of the crystal's electronic permittivity, and is half way between at 0.4 Å.", "At each structure's end our DFT code searched for a lower electronic state, with the net spin free. The atoms were held in that search, so it can miss a state that is lower only once they have moved. For the states that count it found none more than 0.03 eV lower.", "With r²SCAN+rVV10, VASP also relaxed the states that are stable or nearly so in a larger supercell, of 128 atoms whose images lie 17.2 Å apart, and corrected them likewise. That changed their energies by +0.11 eV at +2 and −0.01 eV at +1. In that cell they and the perfect crystal were last relaxed with four k-points in place of one, which by itself changed their energies by up to 0.06 eV. DD-RSH-CAM wasn't run in that cell, and its energies at those charges are given the same changes. A still larger cell might move a level by up to as much again, either way. Any other charge takes the change of the nearest one that was repeated.", "As the Fermi level rises through the gap, the defect's charge goes from +2 to +1, then 0. (+2/+1) lies 0.05 eV above the valence-band top and 0.49 eV below the conduction-band bottom. (+1/0) isn't settled: at a charge of 0, a further electron may well be held like the one before it, but this method can't show by how much. It isn't known whether the defect can turn negative.", "Counting from the valence-band top, the study from r²SCAN+rVV10's energies, in HSE06's gap of 0.4 eV, has (+2/+1) at 0.06 eV; (+1/0) not settled. That puts (+2/+1) 0.37 eV below HSE06's conduction-band bottom.", "At a charge of +2, with four unpaired electrons and 93% of the atoms' spin on one Cr, it has 4 As at 2.58 to 2.68 Å and 3 In at 3.14 Å. At a charge of +1, with five unpaired electrons and 86% of the atoms' spin on one Cr, it has 4 As at 2.66 to 2.68 Å and 6 In at 3.08 to 3.17 Å.", "In DD-RSH-CAM some of the charge is in a band at a charge of +3 and 0, so those are left out.", "The defect's own relaxation in DD-RSH-CAM gained 0.04 eV at +2 and 0.02 eV at +1.", "Where Cr has a partly filled d or f shell, its levels are less sure, since its starting structures and spins come from semilocal functionals, and a hybrid too can misplace such a shell. That near the valence-band top, and at so high a charge, (+2/+1) may not lie in the gap at all, given the error of the correction for the cell's size.", "These further numbers aren't settled. A state at a charge of 0 isn't counted, since some of the charge is in a band. If it is counted, then by DD-RSH-CAM's own states, at +3, +2, +1 and 0, (+1/0) lies 1.59 eV inside the conduction band. The energy of so spread an electron depends on the cell. At its one k-point, the perfect crystal's lowest empty level lies 1.49 eV above the conduction-band bottom, and the electron gains up to 0.14 eV by exchange with itself."]}, "run_times": ["HSE06 single point, with a search for lower states, in our DFT code (54 atoms): 14 s on one H200.", "HSE06 relaxation, with a search for lower states, in our DFT code (54 atoms): 10 s on one H200.", "HSE06 band edges of the host in our DFT code (2 atoms): 5 s on 16 vCPUs (AMD EPYC).", "HSE06 relaxation, with a search for lower states, in our DFT code, 4 runs (55 atoms): 1,179 to 2,525 s each on 8 vCPUs (AMD EPYC, Intel Xeon).", "DD-RSH-CAM single point, with a search for lower states, in our DFT code (54 atoms): 20 s on one H200.", "DD-RSH-CAM relaxation, with a search for lower states, in our DFT code (54 atoms): 11 s on one H200.", "DD-RSH-CAM band edges of the host in our DFT code (2 atoms): 7 s on 16 vCPUs (AMD EPYC).", "DD-RSH-CAM relaxation, with a search for lower states, in our DFT code, 4 runs (55 atoms): 3,226 to 5,175 s each on 8 vCPUs (Intel Xeon).", "HSE06 single point of a reference in our DFT code (2 atoms): 29 s on 8 vCPUs (AMD EPYC).", "r²SCAN+rVV10 single point, with a search for lower states, in our DFT code, 3 runs (54 to 55 atoms): 134 to 310 s each on 8 vCPUs (Intel Xeon).", "r²SCAN+rVV10 single point of a reference in our DFT code (2 atoms): 6 s on 8 vCPUs (AMD EPYC)."]}